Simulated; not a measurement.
{"formula": "FeCoIr2", "space_group": "I-4m2", "property": "optical response and colour of a metal", "method": {"name": "r²SCAN", "program": "dft", "known_error": "In our tests on 21 metals, its reflectance near 633 nm missed the measured one by 4 percentage points in the median, but by 19 to 28 in copper, TiN and AuAl₂, and in an earlier test by 38 in VN."}, "notes": ["The spectrum is that of independent particles, without local fields or spin–orbit coupling. The free electrons' damping isn't calculated, but taken as 0.1 eV. The transitions between bands are smeared by 0.1 eV, and their lifetimes, which would smooth peaks and dips, are left out.", "A reflectance is a flat surface's at normal incidence, and the colour is that of its mirror reflection in daylight. They and ε are means over polarisations. The film is free-standing and has that mean ε, and the sunlight is AM1.5G. The sphere is far smaller than the wavelength, and a value for a range is a mean over photon energy.", "These are the figures of the magnetic order that is given, and can change much with that order. The plasma energy and colour can be far off if the moments are false.", "The lowest plasmon is taken as the first energy at which ε₁ rises through zero with an ε₂ under 2, or under 5 if that zero is sharp.", "The remaining notes are on the crystal's structure and ground state.", "r²SCAN puts the magnetic metals Cr, Fe and Co too low in energy beside many of their compounds, so one that has been made can seem unstable, most of all where that element is among its competing phases.", "r²SCAN can give a metal moments that are too large, or that the real one lacks, and can choose the wrong order."], "caution": "The crystal's structure or ground state is in some doubt; see the notes after the results.", "structure": {"cell": {"a": 3.71, "c": 7.499}, "sites": [["Fe", "2a", 0, 0, 0], ["Co", "2c", 0, 0.5, 0.25], ["Ir", "2b", 0, 0, 0.5], ["Ir", "2d", 0, 0.5, 0.75]], "relaxed_in": "r²SCAN", "starting_structure": "a calculated one from the Alexandria database"}, "values": {"unscreened_plasma_energy_of_free_electrons_eV": 4.68, "least_unscreened_plasma_energy_over_polarisations_eV": 4.18, "polarisation_of_plasmon_and_onset": "across c", "lowest_plasmon_eV": null, "interband_onset_eV": null, "reflectance_percent": {"450 nm": 69, "550 nm": 66, "633 nm": 64, "650 nm": 64}, "permittivity_at_633_nm": {"ε1": 1.9, "ε2": 41}, "interband_ε2": {"0.5 eV": 113, "0.75 eV": 79, "1 eV": 56, "1.25 eV": 44, "1.5 eV": 36, "2 eV": 41, "3 eV": 22, "5 eV": 6.9}, "colour_CIELAB": {"L*": 85, "a*": -1, "b*": -2, "C*": 2}, "sunlight_absorbed_by_an_opaque_piece_percent": 32, "daylight_through_a_10_nm_film_percent": 9, "width_of_hyperbolic_range_eV": 0.0, "absorption_of_a_small_sphere_in_water_um2_per_um3": {"400 to 700 nm": 7.7, "700 to 1350 nm": 3.3}, "mean_interband_ε2_from_800_to_2500_nm": 62}, "ground_state": {"method": "r²SCAN", "program": "dft", "energy_above_hull_meV_per_atom": 101, "magnetic_order": "ferromagnetic", "kind_of_order_is_decided_in_this_method": false}, "notes_on_the_results": {"notes": ["The free electrons' plasma energy is 4.68 eV (4.9 across c and 4.2 along c). The plasmon is given for light polarised across c, where the crystal conducts best. That polarisation's ε₁ first rises through zero at 8.15 eV, but with an ε₂ of 3.0 that is too damped to count as a plasmon. With such a loss a zero counts only if its width is under a fifth of its energy, and this one's width is 2.53 eV. That polarisation has no plasmon up to 24 eV.", "For light polarised across c, the ε₂ of the transitions between bands is already over 1 at 0.3 eV, the lowest energy that is looked at, so no onset is given.", "At 633 nm, by axis, ε is −2.1 + 40i across c and 9.8 + 44i along c.", "The absorption of a small sphere of it in water has no strong, clear peak between 0.5 and 5 eV, but rises to 68 μm² per μm³ by 5 eV. The sphere's plasmon needs ε₁ near −3.5 and a small ε₂.", "From 1.31 eV to 2.30 eV, ε₁ is negative for one polarisation and positive for another. But to count as hyperbolic it has to be larger in size than ε₂ in both, and no such range is 0.05 eV wide. Within that stretch it comes nearest at 2.13 eV, where ε is −5.9 + 37i across c and 7.2 + 45i along c.", "The remaining notes are on the crystal's structure and ground state.", "The magnetic order is undecided, since the lowest states are too close to rank with confidence."]}, "run_times": {"this_property": ["r²SCAN single point with independent-particle optics (4 atoms, 4,800 k-points, 76 bands, k·p interpolation between the k-points, spin-polarised): 5.5 min on 4 vCPUs (AMD EPYC)."]}}